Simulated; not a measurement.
{"formula": "Mg2Pd3Sn", "space_group": "Cmmm", "property": "optical response and colour of a metal", "method": {"name": "r²SCAN", "program": "dft", "known_error": "In our tests on 21 metals, its reflectance near 633 nm missed the measured one by 4 percentage points in the median, but by 19 to 28 in copper, TiN and AuAl₂, and in an earlier test by 38 in VN."}, "notes": ["The spectrum is that of independent particles, without local fields or spin–orbit coupling. The free electrons' damping isn't calculated, but taken as 0.1 eV. The transitions between bands are smeared by 0.1 eV, and their lifetimes, which would smooth peaks and dips, are left out.", "A reflectance is a flat surface's at normal incidence, and the colour is that of its mirror reflection in daylight. They and ε are means over polarisations. The film is free-standing and has that mean ε, and the sunlight is AM1.5G. The sphere is far smaller than the wavelength, and a value for a range is a mean over photon energy.", "The lowest plasmon is taken as the first energy at which ε₁ rises through zero with an ε₂ under 2, or under 5 if that zero is sharp. The strongest peak of energy loss can lie far higher. Over 8 eV ε₁ often grazes zero, so the plasmon can be many eV wide, and another zero could have counted. Its energy hasn't been tested against measurement."], "values": {"unscreened_plasma_energy_of_free_electrons_eV": 6.61, "least_unscreened_plasma_energy_over_polarisations_eV": 6.29, "polarisation_of_plasmon_and_onset": "along c", "lowest_plasmon_eV": 11.73, "interband_onset_eV": null, "reflectance_percent": {"450 nm": 42, "550 nm": 49, "633 nm": 64, "650 nm": 68}, "permittivity_at_633_nm": {"ε1": -6.5, "ε2": 6.2}, "interband_ε2": {"0.5 eV": 69, "0.75 eV": 40, "1 eV": 17, "1.25 eV": 9.4, "1.5 eV": 5.9, "2 eV": 5.9, "3 eV": 8.3, "5 eV": 6.1}, "plasmonic_quality_−ε1/ε2_at_633_nm": 1.0, "colour_CIELAB": {"L*": 76, "a*": 8, "b*": 9, "C*": 12}, "sunlight_absorbed_by_an_opaque_piece_percent": 29, "daylight_through_a_10_nm_film_percent": 48, "width_of_hyperbolic_range_eV": 0.0, "absorption_of_a_small_sphere_in_water_um2_per_um3": {"400 to 700 nm": 30, "700 to 1350 nm": 3.3}, "mean_interband_ε2_from_800_to_2500_nm": 25}, "structure": {"cell": {"a": 4.453, "b": 13.404, "c": 3.315}, "sites": [["Mg", "4i", 0, 0.3299, 0], ["Pd", "2c", 0.5, 0, 0.5], ["Pd", "4j", 0, 0.1655, 0.5], ["Sn", "2a", 0, 0, 0]], "relaxed_in": "r²SCAN", "starting_structure": "a calculated one from the Alexandria database"}, "ground_state": {"method": "r²SCAN", "program": "dft", "energy_above_hull_meV_per_atom": 34, "magnetic_order": "none"}, "notes_on_the_results": {"notes": ["The free electrons' plasma energy is 6.61 eV (6.4 along a, 6.3 along b and 7.1 along c). The plasmon is given for light polarised along c, where the crystal conducts best. That polarisation's ε₁ first rises through zero at 4.73 eV, but with an ε₂ of 6.3 that is too damped to count as a plasmon. The lowest zero that is sharp, or has little loss, is the plasmon at 11.73 eV.", "Up to 8 eV, the mean ε₂ of the transitions between bands has a local peak of 8.4 at 2.9 eV. For light polarised along c, the ε₂ of the transitions between bands is already over 1 at 0.3 eV, the lowest energy that is looked at, so no onset is given. A clear window, in which it stays under 1 just above the plasmon, is looked for only where the plasmon lies under 5 eV.", "At 633 nm, depending on the polarisation, it reflects 67% along a, 59% along b and 66% along c, a contrast of 8 points.", "The absorption of a small sphere of it in water has no strong, clear peak between 0.5 and 5 eV, but rises to 74 μm² per μm³ by 5 eV. The sphere's plasmon needs ε₁ near −3.5 and a small ε₂.", "From 2.56 eV to 3.24 eV, ε₁ is negative for one polarisation and positive for another, and that is the widest of several such stretches. But to count as hyperbolic it has to be larger in size than ε₂ in both, and no such range is 0.05 eV wide. Within that stretch it comes nearest at 2.76 eV, where ε is 1.5 + 7.8i along a, −0.79 + 7.8i along b and −3.6 + 9.6i along c.", "The remaining notes are on the crystal's structure and ground state.", "The crystal lies 34 meV per atom above another structure of this formula, one from Alexandria in space group P-3m1."]}, "run_times": {"this_property": ["r²SCAN single point with independent-particle optics (6 atoms, 660 k-points, 330-point k-mesh for the optics, 92 bands, k·p interpolation between the k-points): 64 s on 4 vCPUs (Intel Xeon)."]}}